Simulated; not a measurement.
{"material": "TaCr₂ on GaAs(001)", "family": "metallic compounds on III–V and II–VI semiconductors", "design": {"semiconductor": "GaAs", "face": "(001)", "contact": "TaCr2"}, "name": "TaCr₂ on GaAs(001)", "semiconductor": "GaAs", "semiconductor_face": "(001)", "contact": "TaCr2", "contact_structure": "relaxed from COD 1527318", "contact_space_group": "P6_3/mmc", "spin": "none, so any magnetic order is left out", "terminating_element": null, "segregated_element": null, "method": "Periodic cells of alternating semiconductor and contact, each with two interfaces and its own orientation of the contact, which takes the strain. The learned potential PET-MAD chose each cell's endings and arrangement. Our DFT code then relaxed all but the semiconductor's middle in r²SCAN (PAW, 480 eV). A barrier joins r²SCAN's Fermi level to the bulk's HSE06 band edges through the electrostatic potential in that middle, with spin–orbit coupling in the valence edge. It and the interface energy are means of the cell's two interfaces. The interface energy is against the bulk semiconductor and the strained contact, whose strain energy is the learned potential's, at the chemical potentials given, which are in the middle of any range that is left free, and against the pure element for any added atoms. That with no reservoir has each cell at the potentials that favour it least, of those that the two crystals allow. A relaxation has settled once its forces are under 0.12 eV/Å and the next step promises under 0.03 eV, or once they are under 0.35 eV/Å and two steps have gained under 0.03 eV.", "check_against_measurements": {"summary": "This method failed its comparison with measurements on such contacts. Against 47 published barriers of cleanly laid contacts on III–V crystals, nearly all pure metals and two on an antimony-covered face, it was 0.30 eV off (root mean square), and 0.19 eV too low on average. The difference between two contacts on one crystal was 0.22 eV off, which is worse than the 0.17 eV of predicting none, though the difference between two semiconductors under one metal did beat that. These compounds, the ordered alloys and interface energies are unchecked. So these values are this method's, and aren't known to be a real contact's.", "properties": {}}, "notes": ["with one cell, the barrier is that of the arrangement found, and another search could give a different one", "arsenic's chemical potential is against its layers as r²SCAN relaxed them, which lie much further apart than in grey arsenic", "every interface is clean and at 0 K; the search lets the outer 3 to 4 Å of each crystal mix, which for a reactive metal can take up most or all of the contact, as that may be only 11 Å thick", "the search is short and can miss the lowest arrangement, and the barriers have no image lowering or band bending", "the k-mesh is shifted to leave out the zone's centre, so states at a band's very edge aren't sampled; a negative barrier means that the Fermi level lies in the band, and its size is rough", "VASP supplied the band edges' small steps from the k-mesh to the true extrema, and the spin–orbit shift"], "caution": "Some of these results are doubtful; see the notes after them.", "electron_barrier_eV": 0.6, "hole_barrier_eV": 0.62, "hse06_band_gap_eV": 1.23, "interface_energy_J_per_m2": 1.06, "interface_energy_with_no_reservoir_J_per_m2": 1.39, "values_are": "means over the cells", "cells_without_a_result": 0, "barrier_standard_error_eV": 0.14, "barrier_standard_error_is": "from the 0.14 eV by which such a contact's cells usually scatter", "chemical_potentials_against_the_elements_eV": {"Ga": -0.45, "As": -0.45, "Ta": -0.16, "Cr": -0.08}, "cells": [{"contact_face": "(0001)", "contact_strains_percent": [-1.2, -4.9], "area_angstrom2": 96.5, "formula": "As56Cr78Ga48Ta41", "electron_barrier_eV": 0.6, "hole_barrier_eV": 0.62, "interface_energy_J_per_m2": 1.06, "rough_electron_barriers_at_the_semiconductors_upper_and_lower_faces_from_the_field_in_its_middle_eV": [0.53, 0.67], "k_mesh": [4, 2, 1], "largest_force_eV_per_angstrom": 0.094, "relaxation_settled": true, "thickest_mixed_layer_angstrom": 0.4, "contact_atoms": 119, "contact_atoms_over_3.6_angstrom_from_the_semiconductors": 75, "structure_from_the_learned_potential": {"lattice_angstrom": [[-8.019, 0.0, 0.0], [-4.01, -12.029, 0.0], [3.201, 5.242, 40.572]], "species": ["Cr", "Cr", "Cr", "Cr", "Cr", "Cr", "Cr", "Cr", "Cr", "Cr", "Cr", "Cr", "Cr", "Cr", "Cr", "Ta", "Ta", "Ta", "Ta", "Ta", "Cr", "As", "As", "As", "As", "As", "As", "Cr", "Cr", "As", "Ga", "Ga", "Ga", "Ga", "Ga", "Ga", "As", "As", "As", "As", "As", "As", "Ga", "Ga", "Ga", "Ga", "Ga", "Ga", "As", "As", "As", "As", "As", "As", "Ga", "Ga", "Ga", "Ga", "Ga", "Ga", "As", "As", "As", "As", "As", "As", "Ga", "Ga", "Ga", "Ga", "Ga", "Ga", "As", "As", "As", "As", "As", "As", "Ga", "Ga", "Ga", "Ga", "Ga", "Ga", "As", "As", "As", "As", "As", "As", "Ga", "Ga", "Ga", "Ga", "Ga", "Ga", "As", "As", "As", "As", "As", "As", "Ga", "Ga", "Ga", "Ga", "Ga", "Ga", "As", "As", "As", "As", "As", "As", "Ga", "Ga", "Ga", "Ga", "Ga", "Ga", "Ta", "As", "As", "As", "As", "As", "As", "As", "Ta", "Ta", "Ta", "Ta", "Ta", "Cr", "Cr", "Cr", "Cr", "Cr", "Cr", "Cr", "Cr", "Cr", "Cr", "Cr", "Cr", "Cr", "Cr", "Cr", "Ta", "Ta", "Ta", "Ta", "Ta", "Cr", "Cr", "Cr", "Cr", "Cr", "Ta", "Ta", "Ta", "Ta", "Ta", "Cr", "Cr", "Cr", "Cr", "Cr", "Cr", "Cr", "Cr", "Cr", "Cr", "Cr", "Cr", "Cr", "Cr", "Cr", "Ta", "Ta", "Ta", "Ta", "Ta", "Cr", "Cr", "Cr", "Cr", "Cr", "Ta", "Ta", "Ta", "Ta", "Ta", "Cr", "Cr", "Cr", "Cr", "Cr", "Cr", "Cr", "Cr", "Cr", "Cr", "Cr", "Cr", "Cr", "Cr", "Cr", "Ta", "Ta", "Ta", "Ta", "Ta", "Cr", "Cr", "Cr", "Cr", "Cr", "Ta", "Ta", "Ta", "Ta", "Ta"], "cartesian_positions_angstrom": [[-7.592, -8.457, -14.23], [-11.529, -10.83, -14.256], [-7.52, -1.221, -14.253], [-3.584, -3.595, -14.224], [-1.535, -0.011, -14.252], [-7.524, -10.852, -14.247], [-3.515, -1.2, -14.245], [-9.57, -9.632, -14.204], [-5.561, -2.417, -14.2], [-7.559, -3.587, -14.159], [-3.548, -8.464, -14.16], [-5.621, -7.231, -14.113], [-9.632, -4.819, -14.11], [-7.609, -6.069, -14.079], [-3.597, -5.981, -14.076], [-5.46, -0.008, -12.738], [-5.534, -9.652, -12.654], [-1.526, -2.397, -12.651], [-9.657, -7.23, -12.591], [-5.649, -4.82, -12.587], [-0.238, -0.008, -12.194], [-2.851, -0.01, -12.076], [-4.247, -7.298, -11.992], [-8.258, -4.747, -11.99], [-10.79, -9.88, -11.999], [-6.783, -2.167, -11.996], [-7.171, -7.577, -11.958], [-8.183, -9.82, -11.97], [-4.182, -2.224, -11.967], [-3.165, -4.464, -11.946], [-9.906, -6.023, -10.067], [-5.89, -6.016, -10.066], [-6.533, -9.977, -9.95], [-2.516, -2.07, -9.952], [-9.349, -10.012, -9.762], [-5.338, -2.031, -9.756], [-2.078, -0.007, -8.597], [-6.009, -7.988, -8.534], [-1.998, -4.052, -8.531], [-10.01, -12.036, -8.525], [-10.023, -8.01, -8.509], [-6.012, -4.033, -8.504], [-4.056, -12.033, -7.167], [-4.007, -4.08, -7.08], [-8.018, -7.956, -7.084], [-4.01, -8.055, -7.093], [-8.02, -3.982, -7.089], [-8.023, -12.032, -7.052], [-8.018, -5.98, -5.656], [-8.028, -1.977, -5.688], [-4.008, -6.058, -5.656], [-4.002, -2.036, -5.672], [-8.011, -9.998, -5.673], [-4.018, -10.059, -5.689], [-6.015, -10.024, -4.253], [-6.015, -6.015, -4.253], [-10.024, -10.024, -4.253], [-10.024, -6.015, -4.253], [-2.005, -2.005, -4.253], [-6.015, -2.005, -4.253], [-6.015, -8.019, -2.835], [-6.015, -4.01, -2.835], [-10.024, -8.019, -2.835], [-2.005, -4.01, -2.835], [-2.005, 0.0, -2.835], [-6.015, 0.0, -2.835], [-4.01, -12.029, -1.418], [-4.01, -8.019, -1.418], [-8.019, -12.029, -1.418], [-8.019, -8.019, -1.418], [-8.019, -4.01, -1.418], [-4.01, -4.01, -1.418], [-4.01, -10.024, 0.0], [-4.01, -6.015, 0.0], [-8.019, -10.024, 0.0], [-8.019, -6.015, 0.0], [-8.019, -2.005, 0.0], [-4.01, -2.005, 0.0], [-6.015, -2.005, 1.418], [-10.024, -10.024, 1.418], [-2.005, -2.005, 1.418], [-6.015, -10.024, 1.418], [-6.015, -6.015, 1.418], [-2.005, -6.015, 1.418], [-10.024, -12.029, 2.835], [-10.024, -8.019, 2.835], [-6.015, -12.029, 2.835], [-6.015, -8.019, 2.835], [-6.015, -4.01, 2.835], [-2.005, -4.01, 2.835], [-4.01, -4.01, 4.253], [-8.019, -12.029, 4.253], [-8.019, -4.01, 4.253], [-4.01, -12.029, 4.253], [-4.01, -8.019, 4.253], [-8.019, -8.019, 4.253], [-4.001, -2.012, 5.688], [-7.998, -10.02, 5.671], [-8.093, -2.01, 5.655], [-4.01, -10.034, 5.667], [-3.973, -6.014, 5.689], [-8.013, -5.997, 5.705], [-6.078, -1.983, 6.981], [-10.014, -10.035, 7.055], [-5.98, -6.019, 7.086], [-5.997, -9.967, 7.105], [-10.006, -6.088, 7.157], [-2.016, -1.947, 7.174], [-5.971, -3.929, 8.453], [-6.072, -0.043, 8.435], [-5.978, -7.969, 8.543], [-10.011, -8.121, 8.558], [-6.05, -11.955, 8.597], [-1.98, -4.035, 8.644], [-4.065, -3.122, 9.819], [-4.113, -0.498, 9.839], [-7.858, -4.059, 9.962], [-7.979, -8.466, 9.967], [-4.0, -11.881, 9.976], [-3.981, -7.685, 10.008], [-2.177, -4.381, 11.555], [-1.284, -1.82, 11.917], [-9.293, -6.889, 11.932], [-4.927, -9.455, 11.949], [-6.425, -1.999, 11.94], [-8.952, -11.322, 11.943], [-4.834, -4.475, 11.968], [-6.387, -6.795, 11.989], [-3.805, -1.944, 12.452], [-3.781, -6.861, 12.566], [-7.667, -9.116, 12.567], [-7.597, -4.418, 12.589], [-11.682, -11.699, 12.588], [-1.697, -3.205, 14.036], [-7.655, -11.583, 14.063], [-5.668, -0.763, 14.06], [-9.75, -8.054, 14.073], [-1.755, -0.741, 14.068], [-3.644, -9.244, 14.086], [-9.704, -5.575, 14.08], [-5.716, -10.471, 14.089], [-3.621, -4.383, 14.087], [-9.722, -10.352, 14.096], [-5.682, -8.043, 14.104], [-5.663, -3.173, 14.091], [-7.716, -2.014, 14.093], [-7.716, -6.788, 14.115], [-5.68, -5.622, 14.159], [-3.69, -1.979, 15.579], [-7.692, -9.197, 15.619], [-3.682, -6.811, 15.62], [-11.702, -11.631, 15.62], [-7.689, -4.39, 15.622], [-1.021, -1.995, 16.103], [-9.041, -11.615, 16.117], [-5.03, -9.214, 16.128], [-9.038, -6.796, 16.117], [-5.022, -4.394, 16.114], [-6.377, -11.616, 16.654], [-10.382, -9.213, 16.658], [-6.374, -6.803, 16.655], [-2.36, -4.388, 16.642], [-6.37, -1.988, 16.637], [-4.35, -10.44, 18.183], [-8.359, -8.03, 18.183], [-4.346, -5.619, 18.176], [-8.356, -3.212, 18.181], [-4.349, -0.814, 18.18], [-10.408, -11.616, 18.188], [-6.399, -9.21, 18.187], [-2.382, -6.796, 18.175], [-6.396, -4.389, 18.181], [-2.385, -1.987, 18.173], [-0.34, -0.766, 18.187], [-8.361, -10.39, 18.183], [-4.347, -7.978, 18.184], [-8.357, -5.565, 18.184], [-4.349, -3.164, 18.172], [-6.375, -11.617, 19.735], [-10.383, -9.212, 19.729], [-6.372, -6.8, 19.724], [-2.363, -4.387, 19.721], [-6.372, -1.985, 19.73], [-1.019, -1.987, 20.247], [-9.04, -11.616, 20.249], [-5.027, -9.211, 20.235], [-9.034, -6.8, 20.226], [-5.026, -4.39, 20.231], [-11.703, -11.617, 20.765], [-7.69, -9.213, 20.748], [-3.675, -6.799, 20.736], [-7.689, -4.386, 20.746], [-3.683, -1.985, 20.76], [-5.71, -10.45, 22.301], [-9.708, -8.037, 22.28], [-5.698, -5.614, 22.277], [-1.698, -3.203, 22.305], [-5.713, -0.807, 22.324], [-7.678, -11.618, 22.317], [-3.653, -9.216, 22.287], [-7.66, -6.799, 22.272], [-3.652, -4.382, 22.284], [-7.678, -1.981, 22.316], [-1.702, -0.765, 22.325], [-9.716, -10.397, 22.31], [-5.697, -7.986, 22.278], [-9.706, -5.563, 22.278], [-5.708, -3.15, 22.299], [-11.715, -11.618, 23.864], [-7.687, -9.216, 23.818], [-3.661, -6.8, 23.794], [-7.687, -4.382, 23.816], [-3.695, -1.98, 23.861], [-1.035, -1.982, 24.417], [-9.054, -11.619, 24.418], [-5.024, -9.216, 24.328], [-9.015, -6.8, 24.311], [-5.024, -4.385, 24.325], [-6.405, -11.626, 24.914], [-10.369, -9.212, 24.869], [-6.346, -6.8, 24.814], [-2.349, -4.388, 24.866], [-6.405, -1.973, 24.913]]}, "structure_relaxed_in_r2scan": {"lattice_angstrom": [[-8.019, 0.0, 0.0], [-4.01, -12.029, 0.0], [3.223, 5.24, 40.564]], "species": ["Cr", "Cr", "Cr", "Cr", "Cr", "Cr", "Cr", "Cr", "Cr", "Cr", "Cr", "Cr", "Cr", "Cr", "Cr", "Ta", "Ta", "Ta", "Ta", "Ta", "Cr", "As", "As", "As", "As", "As", "As", "Cr", "Cr", "As", "Ga", "Ga", "Ga", "Ga", "Ga", "Ga", "As", "As", "As", "As", "As", "As", "Ga", "Ga", "Ga", "Ga", "Ga", "Ga", "As", "As", "As", "As", "As", "As", "Ga", "Ga", "Ga", "Ga", "Ga", "Ga", "As", "As", "As", "As", "As", "As", "Ga", "Ga", "Ga", "Ga", "Ga", "Ga", "As", "As", "As", "As", "As", "As", "Ga", "Ga", "Ga", "Ga", "Ga", "Ga", "As", "As", "As", "As", "As", "As", "Ga", "Ga", "Ga", "Ga", "Ga", "Ga", "As", "As", "As", "As", "As", "As", "Ga", "Ga", "Ga", "Ga", "Ga", "Ga", "As", "As", "As", "As", "As", "As", "Ga", "Ga", "Ga", "Ga", "Ga", "Ga", "Ta", "As", "As", "As", "As", "As", "As", "As", "Ta", "Ta", "Ta", "Ta", "Ta", "Cr", "Cr", "Cr", "Cr", "Cr", "Cr", "Cr", "Cr", "Cr", "Cr", "Cr", "Cr", "Cr", "Cr", "Cr", "Ta", "Ta", "Ta", "Ta", "Ta", "Cr", "Cr", "Cr", "Cr", "Cr", "Ta", "Ta", "Ta", "Ta", "Ta", "Cr", "Cr", "Cr", "Cr", "Cr", "Cr", "Cr", "Cr", "Cr", "Cr", "Cr", "Cr", "Cr", "Cr", "Cr", "Ta", "Ta", "Ta", "Ta", "Ta", "Cr", "Cr", "Cr", "Cr", "Cr", "Ta", "Ta", "Ta", "Ta", "Ta", "Cr", "Cr", "Cr", "Cr", "Cr", "Cr", "Cr", "Cr", "Cr", "Cr", "Cr", "Cr", "Cr", "Cr", "Cr", "Ta", "Ta", "Ta", "Ta", "Ta", "Cr", "Cr", "Cr", "Cr", "Cr", "Ta", "Ta", "Ta", "Ta", "Ta"], "cartesian_positions_angstrom": [[-7.584, -8.428, -14.235], [-11.584, -10.806, -14.226], [-7.572, -1.244, -14.226], [-3.569, -3.618, -14.232], [-1.529, -0.009, -14.214], [-7.557, -10.821, -14.229], [-3.544, -1.229, -14.225], [-9.595, -9.616, -14.174], [-5.588, -2.432, -14.18], [-7.582, -3.601, -14.179], [-3.575, -8.449, -14.176], [-5.614, -7.212, -14.134], [-9.625, -4.836, -14.131], [-7.629, -6.051, -14.083], [-3.618, -5.997, -14.081], [-5.482, -0.01, -12.776], [-5.576, -9.636, -12.666], [-1.564, -2.409, -12.661], [-9.657, -7.244, -12.66], [-5.646, -4.802, -12.66], [-0.279, -0.007, -12.229], [-2.867, -0.005, -12.083], [-4.241, -7.307, -11.966], [-8.252, -4.738, -11.965], [-10.831, -9.888, -11.944], [-6.818, -2.163, -11.947], [-7.206, -7.584, -11.953], [-8.216, -9.836, -11.994], [-4.204, -2.206, -11.994], [-3.199, -4.457, -11.945], [-9.902, -6.026, -10.078], [-5.895, -6.004, -10.079], [-6.559, -9.977, -9.947], [-2.551, -2.058, -9.944], [-9.302, -10.024, -9.728], [-5.288, -2.002, -9.728], [-2.078, -0.002, -8.583], [-6.006, -7.976, -8.546], [-1.994, -4.056, -8.542], [-10.009, -12.029, -8.502], [-9.996, -8.006, -8.502], [-5.982, -4.023, -8.503], [-4.06, -12.03, -7.157], [-3.987, -4.091, -7.073], [-7.998, -7.94, -7.074], [-4.006, -8.054, -7.11], [-8.012, -3.977, -7.109], [-8.019, -12.03, -7.039], [-8.016, -5.964, -5.654], [-8.025, -1.98, -5.689], [-4.007, -6.067, -5.654], [-4.001, -2.041, -5.669], [-8.011, -9.989, -5.669], [-4.016, -10.05, -5.69], [-6.015, -10.024, -4.253], [-6.015, -6.015, -4.253], [-10.024, -10.024, -4.253], [-10.024, -6.015, -4.253], [-2.005, -2.005, -4.253], [-6.015, -2.005, -4.253], [-6.015, -8.019, -2.835], [-6.015, -4.01, -2.835], [-10.024, -8.019, -2.835], [-2.005, -4.01, -2.835], [-2.005, 0.0, -2.835], [-6.015, 0.0, -2.835], [-4.01, -12.029, -1.418], [-4.01, -8.019, -1.418], [-8.019, -12.029, -1.418], [-8.019, -8.019, -1.418], [-8.019, -4.01, -1.418], [-4.01, -4.01, -1.418], [-4.01, -10.024, 0.0], [-4.01, -6.015, 0.0], [-8.019, -10.024, 0.0], [-8.019, -6.015, 0.0], [-8.019, -2.005, 0.0], [-4.01, -2.005, 0.0], [-6.015, -2.005, 1.418], [-10.024, -10.024, 1.418], [-2.005, -2.005, 1.418], [-6.015, -10.024, 1.418], [-6.015, -6.015, 1.418], [-2.005, -6.015, 1.418], [-10.024, -12.029, 2.835], [-10.024, -8.019, 2.835], [-6.015, -12.029, 2.835], [-6.015, -8.019, 2.835], [-6.015, -4.01, 2.835], [-2.005, -4.01, 2.835], [-4.01, -4.01, 4.253], [-8.019, -12.029, 4.253], [-8.019, -4.01, 4.253], [-4.01, -12.029, 4.253], [-4.01, -8.019, 4.253], [-8.019, -8.019, 4.253], [-3.996, -2.006, 5.682], [-8.002, -10.023, 5.668], [-8.088, -2.009, 5.649], [-4.01, -10.034, 5.668], [-3.978, -6.015, 5.687], [-8.026, -6.001, 5.706], [-6.076, -1.987, 6.984], [-10.016, -10.038, 7.063], [-5.989, -6.032, 7.086], [-6.003, -9.978, 7.105], [-10.021, -6.089, 7.172], [-2.006, -1.959, 7.175], [-5.963, -3.941, 8.443], [-6.06, -0.042, 8.444], [-5.998, -7.986, 8.543], [-10.014, -8.124, 8.571], [-6.026, -11.959, 8.597], [-1.993, -4.034, 8.652], [-4.062, -3.097, 9.8], [-4.082, -0.534, 9.829], [-7.834, -4.075, 9.982], [-7.985, -8.535, 9.974], [-3.978, -11.845, 9.999], [-4.005, -7.725, 10.023], [-2.166, -4.358, 11.578], [-1.285, -1.761, 11.87], [-9.247, -6.862, 11.916], [-4.952, -9.485, 11.891], [-6.425, -2.003, 11.938], [-8.96, -11.365, 11.913], [-4.854, -4.484, 11.934], [-6.373, -6.813, 11.995], [-3.787, -1.974, 12.484], [-3.742, -6.827, 12.584], [-7.68, -9.143, 12.597], [-7.628, -4.438, 12.598], [-11.681, -11.687, 12.639], [-1.686, -3.209, 14.008], [-7.666, -11.617, 14.037], [-5.663, -0.779, 14.082], [-9.732, -8.046, 14.031], [-1.738, -0.742, 14.034], [-3.658, -9.211, 14.055], [-9.706, -5.565, 14.076], [-5.739, -10.439, 14.057], [-3.642, -4.38, 14.069], [-9.739, -10.366, 14.079], [-5.672, -8.04, 14.105], [-5.68, -3.175, 14.084], [-7.722, -2.008, 14.101], [-7.717, -6.807, 14.126], [-5.687, -5.598, 14.146], [-3.684, -1.973, 15.569], [-7.707, -9.201, 15.61], [-3.676, -6.804, 15.592], [-11.722, -11.62, 15.616], [-7.696, -4.383, 15.624], [-1.024, -1.996, 16.103], [-9.05, -11.601, 16.101], [-5.036, -9.212, 16.113], [-9.039, -6.789, 16.127], [-5.027, -4.388, 16.143], [-6.383, -11.613, 16.636], [-10.393, -9.2, 16.637], [-6.372, -6.798, 16.648], [-2.37, -4.382, 16.624], [-6.371, -1.982, 16.638], [-4.355, -10.431, 18.168], [-8.363, -8.028, 18.17], [-4.345, -5.626, 18.168], [-8.362, -3.21, 18.17], [-4.35, -0.802, 18.159], [-10.407, -11.603, 18.172], [-6.393, -9.207, 18.17], [-2.379, -6.793, 18.163], [-6.39, -4.388, 18.18], [-2.379, -1.979, 18.16], [-0.348, -0.762, 18.17], [-8.372, -10.389, 18.163], [-4.353, -7.978, 18.166], [-8.364, -5.557, 18.171], [-4.346, -3.149, 18.16], [-6.377, -11.61, 19.745], [-10.384, -9.204, 19.741], [-6.374, -6.799, 19.746], [-2.365, -4.381, 19.738], [-6.368, -1.98, 19.752], [-1.015, -1.982, 20.235], [-9.042, -11.611, 20.231], [-5.028, -9.207, 20.225], [-9.038, -6.794, 20.219], [-5.027, -4.388, 20.222], [-11.704, -11.616, 20.734], [-7.691, -9.211, 20.72], [-3.68, -6.796, 20.709], [-7.689, -4.386, 20.723], [-3.679, -1.978, 20.725], [-5.705, -10.437, 22.293], [-9.706, -8.032, 22.274], [-5.693, -5.616, 22.281], [-1.694, -3.202, 22.296], [-5.699, -0.802, 22.309], [-7.685, -11.608, 22.305], [-3.666, -9.211, 22.284], [-7.675, -6.798, 22.273], [-3.667, -4.386, 22.28], [-7.68, -1.988, 22.309], [-1.693, -0.761, 22.305], [-9.721, -10.391, 22.294], [-5.698, -7.98, 22.28], [-9.707, -5.562, 22.271], [-5.705, -3.158, 22.294], [-11.708, -11.62, 23.852], [-7.689, -9.206, 23.826], [-3.661, -6.8, 23.817], [-7.687, -4.393, 23.828], [-3.686, -1.978, 23.849], [-1.025, -1.983, 24.378], [-9.044, -11.614, 24.381], [-5.024, -9.211, 24.328], [-9.012, -6.799, 24.3], [-5.02, -4.387, 24.328], [-6.392, -11.614, 24.868], [-10.365, -9.209, 24.851], [-6.354, -6.798, 24.817], [-2.346, -4.389, 24.846], [-6.392, -1.981, 24.868]]}}], "notes_on_the_results": {"notes": ["in cell 1 the two interfaces together are rich in the semiconductor's anions, as the search could choose among a face's endings and add atoms; a real contact with fewer to draw on could have another barrier", "the search could add or remove atoms at the chemical potentials given, as if from a reservoir, and the interface energy includes what that gained; had the two crystals been their only source, with pure elements left over, the same cells would give 1.39 J/m², or less if those elements reacted in turn", "the calculated gap is 0.2 to 0.4 eV narrower than the measured one"]}, "run_times": ["structure search with the learned potential PET-MAD (223 atoms): 1,394 s on 16 vCPUs (AMD EPYC).", "r²SCAN relaxation in our DFT code (223 atoms): 303 s on 60 vCPUs (AMD EPYC).", "r²SCAN single point in our DFT code (223 atoms): 965 s on 60 vCPUs (AMD EPYC)."]}